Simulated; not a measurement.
{"formula": "Ti2Fe2CoPtAl2", "space_group": "P-4m2", "property": "magnetic ground state among collinear orders", "method": {"name": "r²SCAN", "program": "dft", "known_error": "On metals of V to Ni other than oxides and halides in our tests, it told rightly whether a magnet has a net moment or is an antiferromagnet in 82 of 96, made strong magnets' net moments 14% too large on average, and gave moments to 13 of 22 that have no magnetic order. Its competing phases and elements may have used any of our builds. Put on one zero, their energies agreed within 0.13 meV per atom in nine of ten, but about one magnetic run in fifty ended in another state."}, "notes": ["The moments are spins alone, and a site's is that within a sphere whose radius is about 0.4 of its atom's shortest bond.", "A label such as Fe1 counts that element's sites, in the structure's order.", "The values with spin–orbit coupling rest on a further run, with no atom moved and the spins started along c. All the others leave it out.", "r²SCAN puts the magnetic metals Cr, Fe and Co too low in energy beside many of their compounds, so one that has been made can seem unstable, most of all where that element is among its competing phases.", "Plain r²SCAN's moments in the antiferromagnetic metals that we tested were about right where the measured ones are large, but 1 to 2 μB too high where those are about 2 μB or less. Plain r²SCAN also gives moments, small or large, to many metals that have no magnetic order."], "caution": "Some of these results are doubtful; see the notes after them.", "structure": {"cell": {"a": 4.172, "c": 5.987}, "sites": [["Ti", "2g", 0, 0.5, 0.2366], ["Fe", "1a", 0, 0, 0], ["Fe", "1c", 0.5, 0.5, 0.5], ["Co", "1b", 0.5, 0.5, 0], ["Pt", "1d", 0, 0, 0.5], ["Al", "2g", 0, 0.5, 0.7585]], "relaxed_in": "r²SCAN", "starting_structure": "a calculated one from the Open Quantum Materials Database"}, "values": {"magnetic_order": "antiferromagnetic", "kind_of_order_is_decided_in_this_method": true, "net_moment_μB_per_formula_unit": 0.0, "site_moments_μB": {"Fe1": [1.17, -1.17], "Fe2": [1.59, -1.59], "Co": [1.05, -1.05], "Pt": [0.08, -0.08]}, "with_spin_orbit": {"sizes_of_spin_moments_μB": {"Fe": {"from": 1.11, "to": 1.61}, "Co": 1.03}}, "without_it_on_the_same_k_points": {"sizes_of_spin_moments_μB": {"Fe": {"from": 1.11, "to": 1.62}, "Co": 1.03}}, "list_of_orders": [{"order": "spins opposed in all of the Co–Fe2 pairs at 2.94 Å, none of the Co–Fe1 pairs at 2.97 Å and none of the Fe1–Fe1 pairs at 4.20 Å", "energy_meV_per_magnetic_atom": 0}, {"order": "the ground state's order (spins opposed in none of the Co–Fe2 pairs at 2.94 Å, half of the Co–Fe1 pairs at 2.97 Å and all of the Fe1–Fe1 pairs at 4.20 Å)", "energy_meV_per_magnetic_atom": 6.6}, {"order": "spins opposed in half of the Co–Fe2 pairs at 2.94 Å, half of the Co–Fe1 pairs at 2.97 Å and all of the Fe1–Fe1 pairs at 4.20 Å", "energy_meV_per_magnetic_atom": 27}]}, "ground_state": {"method": "r²SCAN", "program": "dft", "energy_above_hull_meV_per_atom": 9}, "notes_on_the_results": {"notes": ["By their coarse meshes of k-points, the list's energies can be several meV off.", "Spins are opposed in half of the Co–Fe1 pairs at 2.95 Å and in none of the Co–Fe2 pairs at 2.99 Å. The spins form alternating (110) layers, 2.9 Å apart.", "This is the lowest state found from 19 collinear starts. The list's distances and energies, per Fe or Co atom, are from rougher runs with fewer k-points, on the structure relaxed from parallel spins. With the two compared states relaxed and with the full k-points, this state lies 68 meV per Fe or Co atom below parallel spins. The order that is lowest in the list ends 2.3 meV per Fe or Co atom above this one. The list leaves out further states, from +28 up.", "In its magnetic order, a distortion strains the crystal by up to 0.9%, which is averaged out in the structure that is given."]}}